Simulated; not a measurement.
{"material": "amorphous Zn₅₇In₄₃ oxide", "nominal_atomic_percent": {"In": 19.41, "O": 54.85, "Zn": 25.73}, "how_its_cells_were_made": "The learned potential PET-MAD-S 1.6 cooled 6 melts of about 103 atoms (starting temperature 2900 to 3400 K) at 63 to 75 K/ps, with its pressure corrected to DFT's, to 45% of their starting temperature, and then to 300 K in a few ps. VASP, in r²SCAN+rVV10 without spin, then relaxed each glass's atoms and volume at 0 K. Springs kept the hot anions from pairing. So fast a quench leaves more disorder than a real glass has, and the composition may really crystallise or unmix.", "cell": "Number 5 of 6. One cell's values scatter about the glass's.", "atoms_in_the_cell": {"In": 20, "O": 57, "Zn": 27}, "structure": {"method": "A learned potential's quench, last relaxed in r²SCAN+rVV10 by our DFT code.", "cubic_cell_side_angstrom": 10.941, "positions_angstrom": {"In": [[7.17, 1.41, 10.28], [4.65, 1.16, 1.95], [1.83, 1.13, 4.42], [3.59, 6.73, 4.48], [10.07, 4.5, 7.94], [9.66, 3.62, 4.21], [4.36, 5.16, 7.49], [2.67, 9.5, 2.41], [4.15, 3.44, 4.77], [1.94, 3.84, 1.89], [10.79, 6.26, 10.44], [10.71, 1.08, 8.99], [2.06, 9.4, 10.31], [1.54, 9.09, 5.42], [7.08, 4.61, 6.06], [5.1, 9.74, 4.42], [10.63, 6.46, 4.96], [3.42, 6.34, 10.4], [10.04, 8.57, 8.16], [4.23, 8.81, 7.81]], "O": [[6.28, 0.18, 3.09], [10.23, 2.4, 7.46], [1.72, 1.92, 9.21], [3.04, 10.79, 0.85], [2.96, 10.26, 8.53], [0.87, 7.89, 9.4], [9.2, 1.41, 10.5], [8.73, 9.44, 9.68], [3.11, 5.1, 5.81], [2.77, 2.28, 6.24], [6.8, 3.35, 0.02], [5.35, 3.38, 6.53], [4.17, 8.28, 3.15], [6.05, 6.21, 6.95], [6.71, 8.54, 0.94], [9.67, 7.32, 0.87], [8.21, 8.49, 6.98], [1.55, 7.3, 4.27], [6.02, 9.06, 8.72], [10.74, 1.81, 4.38], [7.91, 2.69, 5.35], [3.83, 8.32, 10.67], [7.04, 1.1, 8.21], [0.37, 7.78, 6.59], [9.75, 4.36, 10.3], [0.99, 10.11, 3.6], [7.37, 5.59, 2.15], [9.62, 7.85, 3.8], [1.22, 4.84, 8.09], [6.85, 8.49, 4.07], [8.84, 2.71, 2.43], [10.79, 4.56, 5.81], [1.67, 5.25, 0.04], [3.6, 0.2, 3.63], [3.4, 6.91, 8.27], [10.81, 5.24, 2.94], [3.51, 2.66, 0.81], [0.67, 2.41, 1.21], [3.89, 4.37, 9.32], [2.52, 2.91, 3.64], [1.28, 0.05, 6.2], [5.72, 0.38, 0.24], [5.85, 0.02, 5.96], [9.84, 10.64, 7.66], [9.2, 10.25, 1.99], [9.69, 6.48, 8.58], [5.42, 3.03, 2.94], [4.87, 5.48, 0.67], [5.35, 5.48, 4.29], [3.65, 8.62, 5.81], [8.82, 10.84, 4.82], [2.92, 5.51, 2.69], [8.47, 5.49, 4.76], [1.27, 8.27, 1.4], [7.98, 4.08, 7.93], [0.5, 10.74, 10.5], [7.11, 6.48, 9.92]], "Zn": [[1.6, 3.85, 6.34], [1.35, 6.61, 2.39], [2.46, 0.92, 7.61], [8.21, 7.95, 10.71], [8.46, 8.94, 5.09], [9.61, 0.79, 3.14], [5.44, 9.45, 10.66], [7.15, 3.57, 2.09], [7.6, 10.13, 7.97], [1.94, 1.31, 0.22], [9.2, 6.23, 2.37], [4.88, 3.62, 10.8], [10.26, 0.62, 5.99], [2.01, 3.77, 9.53], [6.96, 6.59, 3.87], [10.6, 8.91, 2.45], [5.55, 1.54, 6.96], [7.83, 4.71, 9.85], [7.33, 9.62, 2.4], [7.18, 0.97, 4.65], [1.49, 6.76, 7.85], [6.33, 6.66, 0.84], [9.85, 2.94, 0.71], [8.32, 2.21, 7.25], [4.8, 4.91, 2.47], [9.63, 10.42, 0.15], [7.09, 7.31, 8.14]]}}, "density": {"method": "The volume that VASP's r²SCAN+rVV10 gave after the learned potential's quench.", "known_error": "It was 4% from the measured density (root mean square) in 45 oxide glasses and dense films.", "g_per_cm3": 6.31}, "thermal_conductivity": {"method": "Calculated by the harmonic theory of Allen and Feldman, in r²SCAN+rVV10 without spin, by our plane-wave PAW DFT code. That relaxed the cell's atoms again at its volume, to 0.003 eV/Å, and found its force constants by perturbation theory, at 500 eV and Γ. They were interpolated to 4×4×4 wavevectors, with the long-ranged forces of the Born charges. A mode's diffusivity sums its couplings to the others by the heat flux, and we gave that sum's delta function a Gaussian's standard deviation of 0.91 meV, which is four spacings of the lower half of the modes. The modes have Bose–Einstein statistics, and the structure is frozen at every temperature. Anharmonicity, the long free paths of sound waves, any electrons' heat and a film's interfaces are left out.", "known_error": "It usually reads low, and it failed its check on films. For about 55 bulk oxide glasses at room temperature, it gave a median 0.8 of the measured value, and 0.65 to 1.1 for eight in ten. About a quarter of those were measured as diffusivities, which we multiplied by our own heat capacities. For 19 oxide and nitride films the median was 0.8 too, but that range was 0.5 to 1.6, and it predicted the changes between one laboratory's films no better than assuming none. In–Zn and In–Ga–Zn oxides read 0.45 to 0.75, and no oxide of Hf or Zr could be checked. Other temperatures are nearly unchecked, and the cold values can be much lower still, as Si₃N₄'s was at 100 K.", "at_300_k_w_per_m_k": 0.795, "along_x_y_and_z_at_300_k_w_per_m_k": [0.791, 0.862, 0.732], "by_temperature_w_per_m_k": {"100 K": 0.47, "150 K": 0.603, "200 K": 0.693, "250 K": 0.754, "300 K": 0.795, "400 K": 0.843, "500 K": 0.869, "600 K": 0.884}}, "dielectric_response": {"method": "Perturbation theory in r²SCAN+rVV10 by our DFT code, on a shifted 2×2×2 mesh, with the ions' part from the harmonic modes at Γ. One soft mode can dominate that part in a cell.", "known_error": "These weren't themselves checked against measurements. In 356 oxide cells both constants were a median 2% above those of a method in VASP, whose static constant erred by about 25% against measured oxides. That one was 1.6 to 1.8 times too high for five of nine films with much La or Zr, and only 0.4 to 0.6 of the four highest measured constants, those of Nb₂O₅, SrTa₂O₆, LaLuO₃ and a bismuth borate.", "electronic_dielectric_constant": 4.55, "static_dielectric_constant": 14.4, "mean_born_charges_e": {"In": 3.18, "O": -2.13, "Zn": 2.14}}, "run_times": ["r²SCAN+rVV10 relaxation, perturbation theory with a field and Allen–Feldman sums in our DFT code (104 atoms): 735 s on 16 vCPUs (AMD EPYC)."]}